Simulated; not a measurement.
{"formula": "CdZn4Se4S", "space_group": "Imm2", "property": "band gap under pressure", "method": {"name": "r²SCAN, from cells of slightly less and more volume with the shape and atoms relaxed, at 0 K", "program": "dft", "known_error": "In our tests of r²SCAN on nine mostly stiff crystals without moments, the gap's dE/d ln V was on average 1.0 eV from the measured one and its dE/dP 7 meV per GPa, though a soft crystal's error per GPa can be many times that."}, "notes": ["The remaining notes are on the crystal's structure and ground state.", "The gap in r²SCAN is typically 20 to 30% too narrow, by our tests."], "structure": {"cell": {"a": 4.03, "b": 20.11, "c": 5.722}, "sites": [["Cd", "2a", 0, 0, 0], ["Zn", "4d", 0, 0.203, 0.0213], ["Zn", "4d", 0, 0.4007, 0.0198], ["Se", "4d", 0, 0.105, 0.2758], ["Se", "4d", 0, 0.3016, 0.2743], ["S", "2b", 0, 0.5, 0.2309]], "relaxed_in": "r²SCAN", "starting_structure": "a calculated one from the Materials Project"}, "values": {"gap_slope_with_pressure_meV_per_GPa": 58.3, "gap_slope_with_log_volume_eV": -3.75, "least_direct_gap_slope_with_log_volume_eV": -3.75, "hydrostatic_bulk_modulus_GPa": 64.3}, "ground_state": {"method": "r²SCAN", "program": "dft", "energy_above_hull_meV_per_atom": 13, "band_gap_eV": 1.75, "magnetic_order": "none"}, "notes_on_the_results": {"notes": ["With 2% less and more volume (steps of 0.02 in ln V), and the shape and atoms relaxed, the pressure changes by +1.34 and −1.23 GPa, which is a bulk modulus of 64.3 GPa. Each 1% of volume changes a by 0.35%, b by 0.34% and c by 0.32%.", "The r²SCAN gap changes by +75 meV when squeezed and by −75 meV when stretched, so dE/d ln V is −3.75 eV and dE/dP is 58.3 meV per GPa.", "The gap stays direct, so the least direct gap has nearly the same slope."]}, "run_times": {"this_property": ["r²SCAN relaxation in a fixed cell, 4 runs (10 atoms, 160 k-points): from 12 s (3 steps) to 16 s (1 step) on 16 vCPUs (AMD EPYC), summing to 55 s.", "r²SCAN relaxation in a fixed cell, 2 runs (10 atoms, 160 k-points): 50 s (4 steps) and 65 s (3 steps) on 4 vCPUs.", "r²SCAN single point with band energies, 3 runs (10 atoms, 40 k-points, bands at 39 k-points): 18 to 20 s each on 4 vCPUs (AMD EPYC), summing to 57 s.", "Together these used 26 vCPU-minutes."]}}